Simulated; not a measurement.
{"material": "amorphous Zn₀.₉Ge₀.₁O₁.₁ on GaN", "family": "amorphous insulators on GaN and silicon carbide", "design": {"channel": "GaN", "host": "Zn", "guest": "Ge", "share": 0.1, "nitrogen": 0}, "what": "one periodic stack of amorphous Zn₀.₉Ge₀.₁O₁.₁ and GaN(0001), with two interfaces", "formula": "Ga120Zn62Ge7H18N120O85", "method": "Quenched from the melt with the learned potential PET-MAD, and partly relaxed in r²SCAN with the channel's inner planes held. The barriers use this stack's line-up, HSE06 edges for the channel, and dielectric-dependent PBE0 edges for the vibrating glass. The channel is two mirrored halves, whose backs are capped with hydrogen and face each other across a gap.", "check_against_measurements": {"summary": "Barriers for holes were compared with 18 photoemission values from three groups, mostly of simple oxides on GaN. A change of insulator within one group's values was 0.63 eV off, against 1.03 eV for predicting no change, but among the metal oxides alone it was hardly better than predicting no change. Barriers for electrons failed the same check (1.6 eV off, no better than no change), and oxynitrides, the interface's own dipole and the other properties are unchecked.", "properties": {"barrier for holes": {"bar": "missed, with an error in a change of 0.63 eV, where 0.5 was allowed and predicting no change gives 1.03", "least_change_taken_as_resolved": "0.65 eV"}}, "failed": {"barrier for electrons": "an error in a change of 1.63 eV, against a bar of 0.50 and 1.60 for predicting no change"}}, "known_limit": "Against 12 measured cases on GaN and SiC, ten of this method's conduction edges were within about 0.8 eV, as often high as low. MgO's was about 3 eV too low, and that of an oxide of Al and Ti 1.5 eV too high. So a change in the barrier for electrons between insulators was no better than predicting none.", "caveats": ["By our own rule, a cell is partly crystallised if its cations' strongest Bragg peak is over half a perfect crystal's. Glassy ones have 0.15 to 0.4 of it, and some lie between.", "The hybrid's gaps of these glasses can miss those of real films by about 2 eV either way. Silica's is 9.9 eV against a measured 8.9 (Afanas'ev and Stesmans, 2000), and MgO's barriers on GaN are 2.3 eV for holes and 0.1 for electrons, against a measured 1.2 and 2.8 (Supardan and colleagues, 2019)."], "against_photoemission": "This very pair wasn't compared. In the check's ZnO on GaN, the barrier for holes is 0.71 eV below one group's measured value. This design may miss by another amount.", "quench_ps": 14.1, "partly_crystallised": false, "strongest_bragg_peak_of_the_cations": 0.343, "barriers_ev": {"electrons": 0.4, "holes": -0.153}, "r2scan_gap_at_one_k_point_ev": 1.154, "largest_force_left_ev_angstrom": 0.107, "structure_from_learned_potential": {"lattice_angstrom": [[9.567, 5.524, 0.0], [-9.567, 5.524, 0.0], [0.0, 0.0, 50.26]], "sites_fractional": [["Ga", 0.0041, 0.5083, 0.5563], ["Ga", 0.1731, 0.8401, 0.5565], ["Ga", 0.0052, 0.0063, 0.5577], ["Ga", 0.1746, 0.3394, 0.5586], ["Ga", 0.3377, 0.6707, 0.559], ["Ga", 0.3387, 0.1744, 0.558], ["Ga", 0.508, 0.5068, 0.5574], ["Ga", 0.6734, 0.8387, 0.5568], ["Ga", 0.5037, 0.0067, 0.5587], ["Ga", 0.6718, 0.3405, 0.5579], ["Ga", 0.8387, 0.6728, 0.5566], ["Ga", 0.8377, 0.1731, 0.5584], ["N", 0.1731, 0.6731, 0.5452], ["N", 0.3381, 0.0063, 0.5456], ["N", 0.171, 0.1719, 0.5453], ["N", 0.3393, 0.5058, 0.5458], ["N", 0.5037, 0.8388, 0.5462], ["N", 0.5045, 0.3384, 0.5451], ["N", 0.6735, 0.6726, 0.5446], ["N", 0.8394, 0.0077, 0.5453], ["N", 0.6707, 0.1718, 0.5459], ["N", 0.837, 0.5061, 0.5446], ["N", 0.0052, 0.8394, 0.5452], ["N", 0.0059, 0.3402, 0.5464], ["Ga", 0.168, 0.6675, 0.5063], ["Ga", 0.3344, 0.0012, 0.5065], ["Ga", 0.1674, 0.1674, 0.5065], ["Ga", 0.3339, 0.5007, 0.5067], ["Ga", 0.5001, 0.834, 0.5069], ["Ga", 0.5005, 0.3338, 0.5064], ["Ga", 0.6673, 0.6671, 0.506], ["Ga", 0.8343, 0.0012, 0.5064], ["Ga", 0.6671, 0.1671, 0.5068], ["Ga", 0.8332, 0.5004, 0.506], ["Ga", 0.0005, 0.8342, 0.5062], ["Ga", 0.0008, 0.3337, 0.5068], ["N", 0.0, 0.5, 0.4938], ["N", 0.1667, 0.8333, 0.4938], ["N", 0.0, 0.0, 0.4938], ["N", 0.1667, 0.3333, 0.4938], ["N", 0.3333, 0.6667, 0.4938], ["N", 0.3333, 0.1667, 0.4938], ["N", 0.5, 0.5, 0.4938], ["N", 0.6667, 0.8333, 0.4938], ["N", 0.5, 0.0, 0.4938], ["N", 0.6667, 0.3333, 0.4938], ["N", 0.8333, 0.6667, 0.4938], ["N", 0.8333, 0.1667, 0.4938], ["Ga", 0.0, 0.5, 0.4549], ["Ga", 0.1667, 0.8333, 0.4549], ["Ga", 0.0, 0.0, 0.4549], ["Ga", 0.1667, 0.3333, 0.4549], ["Ga", 0.3333, 0.6667, 0.4549], ["Ga", 0.3333, 0.1667, 0.4549], ["Ga", 0.5, 0.5, 0.4549], ["Ga", 0.6667, 0.8333, 0.4549], ["Ga", 0.5, 0.0, 0.4549], ["Ga", 0.6667, 0.3333, 0.4549], ["Ga", 0.8333, 0.6667, 0.4549], ["Ga", 0.8333, 0.1667, 0.4549], ["N", 0.1667, 0.6667, 0.4422], ["N", 0.3333, 1.0, 0.4422], ["N", 0.1667, 0.1667, 0.4422], ["N", 0.3333, 0.5, 0.4422], ["N", 0.5, 0.8333, 0.4422], ["N", 0.5, 0.3333, 0.4422], ["N", 0.6667, 0.6667, 0.4422], ["N", 0.8333, 1.0, 0.4422], ["N", 0.6667, 0.1667, 0.4422], ["N", 0.8333, 0.5, 0.4422], ["N", 0.0, 0.8333, 0.4422], ["N", 1.0, 0.3333, 0.4422], ["Ga", 0.1667, 0.6667, 0.4032], ["Ga", 0.3333, 1.0, 0.4032], ["Ga", 0.1667, 0.1667, 0.4032], ["Ga", 0.3333, 0.5, 0.4032], ["Ga", 0.5, 0.8333, 0.4032], ["Ga", 0.5, 0.3333, 0.4032], ["Ga", 0.6667, 0.6667, 0.4032], ["Ga", 0.8333, 1.0, 0.4032], ["Ga", 0.6667, 0.1667, 0.4032], ["Ga", 0.8333, 0.5, 0.4032], ["Ga", 0.0, 0.8333, 0.4032], ["Ga", 1.0, 0.3333, 0.4032], ["N", 0.0, 0.5, 0.3905], ["N", 0.1667, 0.8333, 0.3905], ["N", 0.0, 0.0, 0.3905], ["N", 0.1667, 0.3333, 0.3905], ["N", 0.3333, 0.6667, 0.3905], ["N", 0.3333, 0.1667, 0.3905], ["N", 0.5, 0.5, 0.3905], ["N", 0.6667, 0.8333, 0.3905], ["N", 0.5, 0.0, 0.3905], ["N", 0.6667, 0.3333, 0.3905], ["N", 0.8333, 0.6667, 0.3905], ["N", 0.8333, 0.1667, 0.3905], ["Ga", 0.0, 0.5, 0.3516], ["Ga", 0.1667, 0.8333, 0.3516], ["Ga", 0.0, 0.0, 0.3516], ["Ga", 0.1667, 0.3333, 0.3516], ["Ga", 0.3333, 0.6667, 0.3516], ["Ga", 0.3333, 0.1667, 0.3516], ["Ga", 0.5, 0.5, 0.3516], ["Ga", 0.6667, 0.8333, 0.3516], ["Ga", 0.5, 0.0, 0.3516], ["Ga", 0.6667, 0.3333, 0.3516], ["Ga", 0.8333, 0.6667, 0.3516], ["Ga", 0.8333, 0.1667, 0.3516], ["N", 0.1667, 0.6667, 0.3388], ["N", 0.3333, 1.0, 0.3388], ["N", 0.1667, 0.1667, 0.3388], ["N", 0.3333, 0.5, 0.3388], ["N", 0.5, 0.8333, 0.3388], ["N", 0.5, 0.3333, 0.3388], ["N", 0.6667, 0.6667, 0.3388], ["N", 0.8333, 1.0, 0.3388], ["N", 0.6667, 0.1667, 0.3388], ["N", 0.8333, 0.5, 0.3388], ["N", 0.0, 0.8333, 0.3388], ["N", 1.0, 0.3333, 0.3388], ["H", 0.3333, 1.0, 0.3185], ["H", 0.1667, 0.1667, 0.3185], ["H", 0.3333, 0.5, 0.3185], ["H", 0.5, 0.8333, 0.3185], ["H", 0.6667, 0.6667, 0.3185], ["H", 0.6667, 0.1667, 0.3185], ["H", 0.8333, 0.5, 0.3185], ["H", 0.0, 0.8333, 0.3185], ["H", 1.0, 0.3333, 0.3185], ["Ga", 0.0016, 0.5054, 0.0025], ["Ga", 0.1713, 0.8387, 0.0007], ["Ga", 0.9931, 0.9956, 1.0], ["Ga", 0.1634, 0.3348, 0.0016], ["Ga", 0.3329, 0.6692, 0.0005], ["Ga", 0.3329, 0.1702, 0.9991], ["Ga", 0.4951, 0.4979, 0.9998], ["Ga", 0.6675, 0.8332, 0.9984], ["Ga", 0.5008, 0.0012, 0.9987], ["Ga", 0.6636, 0.3332, 0.9999], ["Ga", 0.8288, 0.6651, 0.0013], ["Ga", 0.8325, 0.1704, 0.9988], ["N", 0.1689, 0.6715, 0.0137], ["N", 0.3366, 0.0069, 0.0124], ["N", 0.1623, 0.1646, 0.0117], ["N", 0.3305, 0.5008, 0.0132], ["N", 0.5021, 0.835, 0.0119], ["N", 0.4975, 0.3339, 0.0126], ["N", 0.6616, 0.6647, 0.0126], ["N", 0.83, 0.0017, 0.0121], ["N", 0.666, 0.167, 0.0124], ["N", 0.8309, 0.4998, 0.0132], ["N", 0.9993, 0.8333, 0.0128], ["N", 0.9984, 0.3355, 0.0132], ["Ga", 0.1676, 0.6676, 0.0522], ["Ga", 0.3345, 0.0014, 0.0514], ["Ga", 0.1663, 0.1659, 0.0514], ["Ga", 0.3334, 0.5005, 0.0519], ["Ga", 0.5009, 0.834, 0.0511], ["Ga", 0.4998, 0.3334, 0.0515], ["Ga", 0.6656, 0.6665, 0.0515], ["Ga", 0.8325, 0.0002, 0.0512], ["Ga", 0.6667, 0.1664, 0.0512], ["Ga", 0.8325, 0.4997, 0.0519], ["Ga", 0.0002, 0.8335, 0.0517], ["Ga", 0.9994, 0.3329, 0.052], ["N", 0.0, 0.5, 0.0644], ["N", 0.1667, 0.8333, 0.0644], ["N", 0.0, 0.0, 0.0644], ["N", 0.1667, 0.3333, 0.0644], ["N", 0.3333, 0.6667, 0.0644], ["N", 0.3333, 0.1667, 0.0644], ["N", 0.5, 0.5, 0.0644], ["N", 0.6667, 0.8333, 0.0644], ["N", 0.5, 0.0, 0.0644], ["N", 0.6667, 0.3333, 0.0644], ["N", 0.8333, 0.6667, 0.0644], ["N", 0.8333, 0.1667, 0.0644], ["Ga", 0.0, 0.5, 0.1033], ["Ga", 0.1667, 0.8333, 0.1033], ["Ga", 0.0, 0.0, 0.1033], ["Ga", 0.1667, 0.3333, 0.1033], ["Ga", 0.3333, 0.6667, 0.1033], ["Ga", 0.3333, 0.1667, 0.1033], ["Ga", 0.5, 0.5, 0.1033], ["Ga", 0.6667, 0.8333, 0.1033], ["Ga", 0.5, 0.0, 0.1033], ["Ga", 0.6667, 0.3333, 0.1033], ["Ga", 0.8333, 0.6667, 0.1033], ["Ga", 0.8333, 0.1667, 0.1033], ["N", 0.1667, 0.6667, 0.1161], ["N", 0.3333, 1.0, 0.1161], ["N", 0.1667, 0.1667, 0.1161], ["N", 0.3333, 0.5, 0.1161], ["N", 0.5, 0.8333, 0.1161], ["N", 0.5, 0.3333, 0.1161], ["N", 0.6667, 0.6667, 0.1161], ["N", 0.8333, 1.0, 0.1161], ["N", 0.6667, 0.1667, 0.1161], ["N", 0.8333, 0.5, 0.1161], ["N", 0.0, 0.8333, 0.1161], ["N", 1.0, 0.3333, 0.1161], ["Ga", 0.1667, 0.6667, 0.155], ["Ga", 0.3333, 1.0, 0.155], ["Ga", 0.1667, 0.1667, 0.155], ["Ga", 0.3333, 0.5, 0.155], ["Ga", 0.5, 0.8333, 0.155], ["Ga", 0.5, 0.3333, 0.155], ["Ga", 0.6667, 0.6667, 0.155], ["Ga", 0.8333, 1.0, 0.155], ["Ga", 0.6667, 0.1667, 0.155], ["Ga", 0.8333, 0.5, 0.155], ["Ga", 0.0, 0.8333, 0.155], ["Ga", 1.0, 0.3333, 0.155], ["N", 0.0, 0.5, 0.1678], ["N", 0.1667, 0.8333, 0.1678], ["N", 0.0, 0.0, 0.1678], ["N", 0.1667, 0.3333, 0.1678], ["N", 0.3333, 0.6667, 0.1678], ["N", 0.3333, 0.1667, 0.1678], ["N", 0.5, 0.5, 0.1678], ["N", 0.6667, 0.8333, 0.1678], ["N", 0.5, 0.0, 0.1678], ["N", 0.6667, 0.3333, 0.1678], ["N", 0.8333, 0.6667, 0.1678], ["N", 0.8333, 0.1667, 0.1678], ["Ga", 0.0, 0.5, 0.2067], ["Ga", 0.1667, 0.8333, 0.2067], ["Ga", 0.0, 0.0, 0.2067], ["Ga", 0.1667, 0.3333, 0.2067], ["Ga", 0.3333, 0.6667, 0.2067], ["Ga", 0.3333, 0.1667, 0.2067], ["Ga", 0.5, 0.5, 0.2067], ["Ga", 0.6667, 0.8333, 0.2067], ["Ga", 0.5, 0.0, 0.2067], ["Ga", 0.6667, 0.3333, 0.2067], ["Ga", 0.8333, 0.6667, 0.2067], ["Ga", 0.8333, 0.1667, 0.2067], ["N", 0.1667, 0.6667, 0.2194], ["N", 0.3333, 1.0, 0.2194], ["N", 0.1667, 0.1667, 0.2194], ["N", 0.3333, 0.5, 0.2194], ["N", 0.5, 0.8333, 0.2194], ["N", 0.5, 0.3333, 0.2194], ["N", 0.6667, 0.6667, 0.2194], ["N", 0.8333, 1.0, 0.2194], ["N", 0.6667, 0.1667, 0.2194], ["N", 0.8333, 0.5, 0.2194], ["N", 0.0, 0.8333, 0.2194], ["N", 1.0, 0.3333, 0.2194], ["H", 0.3333, 1.0, 0.2397], ["H", 0.1667, 0.1667, 0.2397], ["H", 0.3333, 0.5, 0.2397], ["H", 0.5, 0.8333, 0.2397], ["H", 0.6667, 0.6667, 0.2397], ["H", 0.6667, 0.1667, 0.2397], ["H", 0.8333, 0.5, 0.2397], ["H", 0.0, 0.8333, 0.2397], ["H", 1.0, 0.3333, 0.2397], ["O", 0.7194, 0.7483, 0.8415], ["Zn", 0.9147, 0.025, 0.7341], ["Zn", 0.8227, 0.1773, 0.6581], ["O", 0.9935, 0.9077, 0.8751], ["Ge", 0.7779, 0.82, 0.8092], ["O", 0.0608, 0.4516, 0.6393], ["O", 0.9875, 0.7148, 0.7568], ["Zn", 0.1168, 0.3652, 0.8577], ["O", 0.6137, 0.1923, 0.9062], ["Zn", 0.6097, 0.6773, 0.7207], ["O", 0.4406, 0.0494, 0.8512], ["Ge", 0.8421, 0.8097, 0.9451], ["Zn", 0.3966, 0.7327, 0.7135], ["Zn", 0.9755, 0.1466, 0.9444], ["Zn", 0.9883, 0.0606, 0.8933], ["Zn", 0.9686, 0.8004, 0.7169], ["Zn", 0.1438, 0.0357, 0.7868], ["O", 0.3452, 0.1795, 0.5949], ["O", 0.091, 0.0866, 0.7499], ["Zn", 0.3471, 0.8429, 0.9419], ["O", 0.9991, 0.819, 0.9278], ["Zn", 0.5431, 0.1912, 0.6143], ["Zn", 0.3257, 0.2055, 0.6653], ["O", 0.1417, 0.1551, 0.9243], ["O", 0.2299, 0.748, 0.8111], ["Zn", 0.3699, 0.6243, 0.7654], ["Ge", 0.0161, 0.6872, 0.6084], ["O", 0.5036, 0.4888, 0.7029], ["Zn", 0.8849, 0.3669, 0.6172], ["Ge", 0.3092, 0.3965, 0.8109], ["O", 0.3363, 0.6682, 0.5961], ["Zn", 0.0651, 0.0149, 0.8423], ["O", 0.188, 0.8484, 0.9643], ["O", 0.965, 0.145, 0.6468], ["O", 0.2859, 0.9399, 0.9134], ["O", 0.7289, 0.2602, 0.6406], ["Zn", 0.8376, 0.4723, 0.7169], ["Zn", 0.384, 0.3556, 0.6147], ["O", 0.9159, 0.6342, 0.6953], ["O", 0.3323, 0.6705, 0.9634], ["Zn", 0.6189, 0.3684, 0.8932], ["O", 0.3357, 0.4285, 0.9174], ["Zn", 0.7884, 0.2399, 0.7516], ["O", 0.8312, 0.6677, 0.9644], ["O", 0.2372, 0.5671, 0.6968], ["Zn", 0.6705, 0.907, 0.9156], ["Zn", 0.2718, 0.2767, 0.8912], ["O", 0.3248, 0.1887, 0.9611], ["Zn", 0.426, 0.0642, 0.8885], ["Zn", 0.1608, 0.5942, 0.6646], ["Zn", 0.5353, 0.5693, 0.6662], ["Zn", 0.1851, 0.8714, 0.6683], ["Zn", 0.6819, 0.5104, 0.6127], ["O", 0.6856, 0.3566, 0.5943], ["O", 0.8417, 0.175, 0.5959], ["O", 0.2625, 0.4486, 0.7417], ["O", 0.5037, 0.0149, 0.5961], ["O", 0.6835, 0.5375, 0.876], ["O", 0.2304, 0.0447, 0.8232], ["Zn", 0.8048, 0.2338, 0.8985], ["O", 0.8539, 0.1991, 0.9623], ["O", 0.2952, 0.7957, 0.6541], ["O", 0.1748, 0.0231, 0.6498], ["Zn", 0.6358, 0.9379, 0.7627], ["O", 0.153, 0.3912, 0.8201], ["O", 0.679, 0.8086, 0.9614], ["O", 0.5206, 0.7553, 0.7431], ["O", 0.019, 0.7012, 0.6421], ["Zn", 0.8424, 0.3641, 0.9506], ["Zn", 0.2474, 0.2836, 0.7545], ["O", 0.7491, 0.6616, 0.7925], ["Zn", 0.7568, 0.894, 0.6788], ["Zn", 0.819, 0.7306, 0.8784], ["O", 0.932, 0.3919, 0.735], ["O", 0.8572, 0.4362, 0.9149], ["Zn", 0.152, 0.7543, 0.7778], ["O", 0.1158, 0.1922, 0.8661], ["Zn", 0.3044, 0.9151, 0.8294], ["O", 0.6923, 0.0321, 0.6794], ["O", 0.563, 0.74, 0.6852], ["O", 0.387, 0.2252, 0.7389], ["O", 0.1682, 0.9124, 0.7054], ["Zn", 0.4969, 0.8767, 0.67], ["O", 0.4991, 0.9959, 0.962], ["Zn", 0.1075, 0.8398, 0.8939], ["O", 0.1623, 0.3381, 0.9634], ["Zn", 0.1679, 0.5098, 0.9481], ["O", 0.1856, 0.3346, 0.5956], ["O", 0.8604, 0.6848, 0.5953], ["O", 0.4584, 0.481, 0.9631], ["O", 0.9303, 0.9525, 0.6992], ["O", 0.6795, 0.5243, 0.6506], ["Zn", 0.5878, 0.5537, 0.8455], ["O", 0.4256, 0.3887, 0.8345], ["O", 0.0002, 0.5345, 0.5934], ["O", 0.4746, 0.7798, 0.9175], ["O", 0.2186, 0.2265, 0.691], ["Ge", 0.0056, 0.5223, 0.8936], ["O", 0.0121, 0.5221, 0.9653], ["O", 0.2795, 0.2589, 0.7901], ["O", 0.4201, 0.2436, 0.883], ["O", 0.3933, 0.5734, 0.7999], ["Zn", 0.5681, 0.1635, 0.9437], ["O", 0.6583, 0.2915, 0.7017], ["Zn", 0.1243, 0.5098, 0.733], ["O", 0.2418, 0.6955, 0.7487], ["O", 0.0126, 0.0086, 0.5951], ["O", 0.6883, 0.8923, 0.7948], ["Zn", 0.6766, 0.0045, 0.6104], ["Zn", 0.2642, 0.6116, 0.8259], ["O", 0.7915, 0.7625, 0.7375], ["Zn", 0.2123, 0.0931, 0.7201], ["Zn", 0.1849, 0.0237, 0.6119], ["Zn", 0.8474, 0.8583, 0.6138], ["Ge", 0.8078, 0.6497, 0.7611], ["Zn", 0.4393, 0.1203, 0.7626], ["Zn", 0.3877, 0.1956, 0.8437], ["Zn", 0.1798, 0.0017, 0.9404], ["Zn", 0.014, 0.6857, 0.9507], ["Zn", 0.6481, 0.3425, 0.6653], ["Zn", 0.3698, 0.8365, 0.6175], ["O", 0.76, 0.7926, 0.9139], ["O", 0.5312, 0.5222, 0.5938], ["Zn", 0.2222, 0.4955, 0.6191], ["Zn", 0.0409, 0.0653, 0.6702], ["O", 0.9618, 0.9758, 0.9627], ["O", 0.4386, 0.9262, 0.7067], ["O", 0.6029, 0.1134, 0.7616], ["O", 0.9629, 0.3662, 0.8759], ["Zn", 0.2988, 0.4245, 0.7038], ["O", 0.7156, 0.4819, 0.7466], ["Zn", 0.856, 0.6806, 0.6639], ["O", 0.6651, 0.332, 0.9635], ["O", 0.7712, 0.066, 0.7357], ["Zn", 0.5171, 0.6834, 0.6143], ["O", 0.8269, 0.8258, 0.6499], ["Zn", 0.0171, 0.1824, 0.6112], ["Zn", 0.4934, 0.6605, 0.9465], ["O", 0.4708, 0.2629, 0.642], ["O", 0.3921, 0.5086, 0.6376], ["O", 0.2808, 0.5609, 0.8618], ["O", 0.0213, 0.6632, 0.8762], ["Zn", 0.3425, 0.6446, 0.894], ["Ge", 0.306, 0.33, 0.9467], ["Zn", 0.2804, 0.8781, 0.7316], ["O", 0.9602, 0.9414, 0.8093], ["Zn", 0.6296, 0.0894, 0.7113], ["O", 0.1587, 0.5838, 0.914], ["O", 0.1667, 0.838, 0.595], ["O", 0.2582, 0.9588, 0.7662], ["Zn", 0.5537, 0.3669, 0.7228], ["O", 0.6883, 0.8403, 0.5932], ["O", 0.8386, 0.0833, 0.9094], ["O", 0.5485, 0.858, 0.6333]]}, "structure_after_r2scan": {"lattice_angstrom": [[9.567, 5.524, 0.0], [-9.567, 5.524, 0.0], [0.0, 0.0, 50.26]], "sites_fractional": [["Ga", 0.0014, 0.5046, 0.5569], ["Ga", 0.1697, 0.8364, 0.5571], ["Ga", 0.0019, 0.0035, 0.5586], ["Ga", 0.1714, 0.3348, 0.5587], ["Ga", 0.3358, 0.6683, 0.5589], ["Ga", 0.3355, 0.1707, 0.5579], ["Ga", 0.5048, 0.5038, 0.5576], ["Ga", 0.6716, 0.8362, 0.5581], ["Ga", 0.5004, 0.0029, 0.5589], ["Ga", 0.6694, 0.3375, 0.5582], ["Ga", 0.8364, 0.6704, 0.5571], ["Ga", 0.835, 0.17, 0.5585], ["N", 0.1703, 0.67, 0.5454], ["N", 0.3348, 0.0023, 0.5456], ["N", 0.1679, 0.1682, 0.5453], ["N", 0.336, 0.5025, 0.5457], ["N", 0.5025, 0.8362, 0.5462], ["N", 0.5023, 0.3358, 0.5451], ["N", 0.6713, 0.6706, 0.5449], ["N", 0.8368, 0.0045, 0.5455], ["N", 0.6678, 0.1689, 0.5459], ["N", 0.8351, 0.5035, 0.5447], ["N", 0.0031, 0.8372, 0.5454], ["N", 0.0036, 0.3374, 0.5463], ["Ga", 0.1676, 0.6672, 0.5065], ["Ga", 0.3339, 0.0006, 0.5066], ["Ga", 0.1667, 0.1668, 0.5067], ["Ga", 0.3335, 0.5002, 0.5069], ["Ga", 0.5003, 0.8338, 0.5071], ["Ga", 0.5003, 0.3336, 0.5066], ["Ga", 0.6672, 0.6672, 0.5064], ["Ga", 0.8339, 0.0007, 0.5068], ["Ga", 0.6667, 0.1668, 0.5069], ["Ga", 0.8331, 0.5002, 0.5062], ["Ga", 0.0003, 0.8342, 0.5065], ["Ga", 0.0006, 0.3335, 0.507], ["N", 0.0, 0.5, 0.4938], ["N", 0.1667, 0.8333, 0.4938], ["N", 0.0, 0.0, 0.4938], ["N", 0.1667, 0.3333, 0.4938], ["N", 0.3333, 0.6667, 0.4938], ["N", 0.3333, 0.1667, 0.4938], ["N", 0.5, 0.5, 0.4938], ["N", 0.6667, 0.8333, 0.4938], ["N", 0.5, 0.0, 0.4938], ["N", 0.6667, 0.3333, 0.4938], ["N", 0.8333, 0.6667, 0.4938], ["N", 0.8333, 0.1667, 0.4938], ["Ga", 0.0, 0.5, 0.4549], ["Ga", 0.1667, 0.8333, 0.4549], ["Ga", 0.0, 0.0, 0.4549], ["Ga", 0.1667, 0.3333, 0.4549], ["Ga", 0.3333, 0.6667, 0.4549], ["Ga", 0.3333, 0.1667, 0.4549], ["Ga", 0.5, 0.5, 0.4549], ["Ga", 0.6667, 0.8333, 0.4549], ["Ga", 0.5, 0.0, 0.4549], ["Ga", 0.6667, 0.3333, 0.4549], ["Ga", 0.8333, 0.6667, 0.4549], ["Ga", 0.8333, 0.1667, 0.4549], ["N", 0.1667, 0.6667, 0.4422], ["N", 0.3333, 1.0, 0.4422], ["N", 0.1667, 0.1667, 0.4422], ["N", 0.3333, 0.5, 0.4422], ["N", 0.5, 0.8333, 0.4422], ["N", 0.5, 0.3333, 0.4422], ["N", 0.6667, 0.6667, 0.4422], ["N", 0.8333, 1.0, 0.4422], ["N", 0.6667, 0.1667, 0.4422], ["N", 0.8333, 0.5, 0.4422], ["N", 0.0, 0.8333, 0.4422], ["N", 1.0, 0.3333, 0.4422], ["Ga", 0.1667, 0.6667, 0.4032], ["Ga", 0.3333, 1.0, 0.4032], ["Ga", 0.1667, 0.1667, 0.4032], ["Ga", 0.3333, 0.5, 0.4032], ["Ga", 0.5, 0.8333, 0.4032], ["Ga", 0.5, 0.3333, 0.4032], ["Ga", 0.6667, 0.6667, 0.4032], ["Ga", 0.8333, 1.0, 0.4032], ["Ga", 0.6667, 0.1667, 0.4032], ["Ga", 0.8333, 0.5, 0.4032], ["Ga", 0.0, 0.8333, 0.4032], ["Ga", 1.0, 0.3333, 0.4032], ["N", 0.0, 0.5, 0.3905], ["N", 0.1667, 0.8333, 0.3905], ["N", 0.0, 0.0, 0.3905], ["N", 0.1667, 0.3333, 0.3905], ["N", 0.3333, 0.6667, 0.3905], ["N", 0.3333, 0.1667, 0.3905], ["N", 0.5, 0.5, 0.3905], ["N", 0.6667, 0.8333, 0.3905], ["N", 0.5, 0.0, 0.3905], ["N", 0.6667, 0.3333, 0.3905], ["N", 0.8333, 0.6667, 0.3905], ["N", 0.8333, 0.1667, 0.3905], ["Ga", 0.0, 0.5, 0.3516], ["Ga", 0.1667, 0.8333, 0.3516], ["Ga", 0.0, 0.0, 0.3516], ["Ga", 0.1667, 0.3333, 0.3516], ["Ga", 0.3333, 0.6667, 0.3516], ["Ga", 0.3333, 0.1667, 0.3516], ["Ga", 0.5, 0.5, 0.3516], ["Ga", 0.6667, 0.8333, 0.3516], ["Ga", 0.5, 0.0, 0.3516], ["Ga", 0.6667, 0.3333, 0.3516], ["Ga", 0.8333, 0.6667, 0.3516], ["Ga", 0.8333, 0.1667, 0.3516], ["N", 0.1667, 0.6667, 0.3388], ["N", 0.3333, 1.0, 0.3388], ["N", 0.1667, 0.1667, 0.3388], ["N", 0.3333, 0.5, 0.3388], ["N", 0.5, 0.8333, 0.3388], ["N", 0.5, 0.3333, 0.3388], ["N", 0.6667, 0.6667, 0.3388], ["N", 0.8333, 1.0, 0.3388], ["N", 0.6667, 0.1667, 0.3388], ["N", 0.8333, 0.5, 0.3388], ["N", 0.0, 0.8333, 0.3388], ["N", 1.0, 0.3333, 0.3388], ["H", 0.3333, 1.0, 0.3185], ["H", 0.1667, 0.1667, 0.3185], ["H", 0.3333, 0.5, 0.3185], ["H", 0.5, 0.8333, 0.3185], ["H", 0.6667, 0.6667, 0.3185], ["H", 0.6667, 0.1667, 0.3185], ["H", 0.8333, 0.5, 0.3185], ["H", 0.0, 0.8333, 0.3185], ["H", 1.0, 0.3333, 0.3185], ["Ga", 0.0003, 0.5012, 0.0025], ["Ga", 0.17, 0.8349, 0.001], ["Ga", 0.9917, 0.9909, 1.0], ["Ga", 0.1631, 0.3306, 0.0012], ["Ga", 0.3315, 0.665, 0.0004], ["Ga", 0.3322, 0.1656, 0.999], ["Ga", 0.4931, 0.4929, 0.9993], ["Ga", 0.6658, 0.8285, 0.9984], ["Ga", 0.4991, 0.9961, 0.9988], ["Ga", 0.6622, 0.3283, 0.9996], ["Ga", 0.8273, 0.6605, 0.0018], ["Ga", 0.8318, 0.1652, 0.999], ["N", 0.1677, 0.6675, 0.0139], ["N", 0.336, 0.0031, 0.0126], ["N", 0.1615, 0.1607, 0.0117], ["N", 0.3295, 0.4969, 0.0132], ["N", 0.5008, 0.8306, 0.0121], ["N", 0.497, 0.3303, 0.0125], ["N", 0.6597, 0.6602, 0.0127], ["N", 0.8289, 0.997, 0.0123], ["N", 0.6651, 0.1626, 0.0124], ["N", 0.8294, 0.495, 0.0133], ["N", 0.998, 0.8294, 0.0131], ["N", 0.9983, 0.3319, 0.0132], ["Ga", 0.1674, 0.6672, 0.0522], ["Ga", 0.3346, 0.0012, 0.0514], ["Ga", 0.1661, 0.1655, 0.0512], ["Ga", 0.3332, 0.5, 0.0517], ["Ga", 0.5008, 0.8335, 0.051], ["Ga", 0.4998, 0.3332, 0.0513], ["Ga", 0.665, 0.6659, 0.0515], ["Ga", 0.8322, 0.9996, 0.0512], ["Ga", 0.6664, 0.1659, 0.0511], ["Ga", 0.8322, 0.499, 0.0519], ["Ga", 0.0001, 0.8332, 0.0517], ["Ga", 0.9995, 0.3326, 0.0518], ["N", 0.0, 0.5, 0.0644], ["N", 0.1667, 0.8333, 0.0644], ["N", 0.0, 0.0, 0.0644], ["N", 0.1667, 0.3333, 0.0644], ["N", 0.3333, 0.6667, 0.0644], ["N", 0.3333, 0.1667, 0.0644], ["N", 0.5, 0.5, 0.0644], ["N", 0.6667, 0.8333, 0.0644], ["N", 0.5, 0.0, 0.0644], ["N", 0.6667, 0.3333, 0.0644], ["N", 0.8333, 0.6667, 0.0644], ["N", 0.8333, 0.1667, 0.0644], ["Ga", 0.0, 0.5, 0.1033], ["Ga", 0.1667, 0.8333, 0.1033], ["Ga", 0.0, 0.0, 0.1033], ["Ga", 0.1667, 0.3333, 0.1033], ["Ga", 0.3333, 0.6667, 0.1033], ["Ga", 0.3333, 0.1667, 0.1033], ["Ga", 0.5, 0.5, 0.1033], ["Ga", 0.6667, 0.8333, 0.1033], ["Ga", 0.5, 0.0, 0.1033], ["Ga", 0.6667, 0.3333, 0.1033], ["Ga", 0.8333, 0.6667, 0.1033], ["Ga", 0.8333, 0.1667, 0.1033], ["N", 0.1667, 0.6667, 0.1161], ["N", 0.3333, 1.0, 0.1161], ["N", 0.1667, 0.1667, 0.1161], ["N", 0.3333, 0.5, 0.1161], ["N", 0.5, 0.8333, 0.1161], ["N", 0.5, 0.3333, 0.1161], ["N", 0.6667, 0.6667, 0.1161], ["N", 0.8333, 1.0, 0.1161], ["N", 0.6667, 0.1667, 0.1161], ["N", 0.8333, 0.5, 0.1161], ["N", 0.0, 0.8333, 0.1161], ["N", 1.0, 0.3333, 0.1161], ["Ga", 0.1667, 0.6667, 0.155], ["Ga", 0.3333, 1.0, 0.155], ["Ga", 0.1667, 0.1667, 0.155], ["Ga", 0.3333, 0.5, 0.155], ["Ga", 0.5, 0.8333, 0.155], ["Ga", 0.5, 0.3333, 0.155], ["Ga", 0.6667, 0.6667, 0.155], ["Ga", 0.8333, 1.0, 0.155], ["Ga", 0.6667, 0.1667, 0.155], ["Ga", 0.8333, 0.5, 0.155], ["Ga", 0.0, 0.8333, 0.155], ["Ga", 1.0, 0.3333, 0.155], ["N", 0.0, 0.5, 0.1678], ["N", 0.1667, 0.8333, 0.1678], ["N", 0.0, 0.0, 0.1678], ["N", 0.1667, 0.3333, 0.1678], ["N", 0.3333, 0.6667, 0.1678], ["N", 0.3333, 0.1667, 0.1678], ["N", 0.5, 0.5, 0.1678], ["N", 0.6667, 0.8333, 0.1678], ["N", 0.5, 0.0, 0.1678], ["N", 0.6667, 0.3333, 0.1678], ["N", 0.8333, 0.6667, 0.1678], ["N", 0.8333, 0.1667, 0.1678], ["Ga", 0.0, 0.5, 0.2067], ["Ga", 0.1667, 0.8333, 0.2067], ["Ga", 0.0, 0.0, 0.2067], ["Ga", 0.1667, 0.3333, 0.2067], ["Ga", 0.3333, 0.6667, 0.2067], ["Ga", 0.3333, 0.1667, 0.2067], ["Ga", 0.5, 0.5, 0.2067], ["Ga", 0.6667, 0.8333, 0.2067], ["Ga", 0.5, 0.0, 0.2067], ["Ga", 0.6667, 0.3333, 0.2067], ["Ga", 0.8333, 0.6667, 0.2067], ["Ga", 0.8333, 0.1667, 0.2067], ["N", 0.1667, 0.6667, 0.2194], ["N", 0.3333, 1.0, 0.2194], ["N", 0.1667, 0.1667, 0.2194], ["N", 0.3333, 0.5, 0.2194], ["N", 0.5, 0.8333, 0.2194], ["N", 0.5, 0.3333, 0.2194], ["N", 0.6667, 0.6667, 0.2194], ["N", 0.8333, 1.0, 0.2194], ["N", 0.6667, 0.1667, 0.2194], ["N", 0.8333, 0.5, 0.2194], ["N", 0.0, 0.8333, 0.2194], ["N", 1.0, 0.3333, 0.2194], ["H", 0.3333, 1.0, 0.2397], ["H", 0.1667, 0.1667, 0.2397], ["H", 0.3333, 0.5, 0.2397], ["H", 0.5, 0.8333, 0.2397], ["H", 0.6667, 0.6667, 0.2397], ["H", 0.6667, 0.1667, 0.2397], ["H", 0.8333, 0.5, 0.2397], ["H", 0.0, 0.8333, 0.2397], ["H", 1.0, 0.3333, 0.2397], ["O", 0.7068, 0.7012, 0.8448], ["Zn", 0.8895, 0.9646, 0.7395], ["Zn", 0.7844, 0.1393, 0.6594], ["O", 0.9806, 0.8747, 0.8759], ["Ge", 0.7607, 0.7708, 0.8125], ["O", 0.0493, 0.4162, 0.6378], ["O", 0.9643, 0.6685, 0.7577], ["Zn", 0.1071, 0.3283, 0.8564], ["O", 0.606, 0.1571, 0.9058], ["Zn", 0.5916, 0.618, 0.7216], ["O", 0.427, 0.0043, 0.8507], ["Ge", 0.8368, 0.7964, 0.9454], ["Zn", 0.3844, 0.6906, 0.7136], ["Zn", 0.9693, 0.1306, 0.9439], ["Zn", 0.9778, 0.0304, 0.8929], ["Zn", 0.9454, 0.7588, 0.7178], ["Zn", 0.1275, 0.9852, 0.7874], ["O", 0.3385, 0.1715, 0.5945], ["O", 0.0716, 0.03, 0.7521], ["Zn", 0.3459, 0.8269, 0.9415], ["O", 0.9961, 0.8104, 0.9285], ["Zn", 0.5284, 0.1837, 0.6136], ["Zn", 0.2997, 0.1738, 0.6647], ["O", 0.1436, 0.145, 0.9254], ["O", 0.2114, 0.698, 0.8118], ["Zn", 0.3272, 0.559, 0.7646], ["Ge", 0.0069, 0.6783, 0.6085], ["O", 0.4723, 0.4451, 0.7014], ["Zn", 0.8706, 0.3526, 0.6174], ["Ge", 0.3011, 0.3512, 0.81], ["O", 0.3347, 0.666, 0.5958], ["Zn", 0.0515, 0.9775, 0.8427], ["O", 0.1852, 0.8399, 0.9649], ["O", 0.9158, 0.0913, 0.6438], ["O", 0.2773, 0.9131, 0.9139], ["O", 0.7111, 0.2374, 0.64], ["Zn", 0.7992, 0.4269, 0.7161], ["Zn", 0.378, 0.3506, 0.6151], ["O", 0.878, 0.5955, 0.6959], ["O", 0.3291, 0.6606, 0.9636], ["Zn", 0.6036, 0.3262, 0.893], ["O", 0.338, 0.4093, 0.9154], ["Zn", 0.777, 0.1831, 0.7485], ["O", 0.8284, 0.6569, 0.9652], ["O", 0.2184, 0.5278, 0.6966], ["Zn", 0.6616, 0.8813, 0.9144], ["Zn", 0.2674, 0.2505, 0.8901], ["O", 0.3246, 0.1779, 0.9614], ["Zn", 0.4171, 0.0256, 0.8878], ["Zn", 0.1547, 0.5579, 0.6637], ["Zn", 0.514, 0.5445, 0.6665], ["Zn", 0.1603, 0.8316, 0.6674], ["Zn", 0.6794, 0.5114, 0.6114], ["O", 0.6789, 0.3498, 0.5946], ["O", 0.8365, 0.1728, 0.5956], ["O", 0.2184, 0.3894, 0.7415], ["O", 0.4956, 0.0069, 0.5962], ["O", 0.6685, 0.4992, 0.8788], ["O", 0.2125, 0.9979, 0.8237], ["Zn", 0.8004, 0.2068, 0.8979], ["O", 0.8534, 0.1879, 0.9626], ["O", 0.2769, 0.7609, 0.6533], ["O", 0.1555, 0.9906, 0.6492], ["Zn", 0.6226, 0.8375, 0.7651], ["O", 0.1433, 0.3433, 0.819], ["O", 0.6753, 0.7976, 0.9619], ["O", 0.4907, 0.6834, 0.7439], ["O", 0.9993, 0.6747, 0.6424], ["Zn", 0.8414, 0.3516, 0.9508], ["Zn", 0.2161, 0.2303, 0.7546], ["O", 0.7352, 0.6163, 0.7949], ["Zn", 0.7384, 0.8709, 0.6846], ["Zn", 0.8058, 0.6943, 0.8796], ["O", 0.9011, 0.3494, 0.732], ["O", 0.8543, 0.4022, 0.9143], ["Zn", 0.1313, 0.7032, 0.7783], ["O", 0.1071, 0.157, 0.8662], ["Zn", 0.2879, 0.8691, 0.8289], ["O", 0.676, 0.012, 0.6854], ["O", 0.5497, 0.7118, 0.6873], ["O", 0.3447, 0.1766, 0.735], ["O", 0.1417, 0.8653, 0.7048], ["Zn", 0.4814, 0.8495, 0.6715], ["O", 0.4943, 0.9824, 0.9623], ["Zn", 0.0985, 0.8125, 0.8945], ["O", 0.161, 0.3286, 0.9631], ["Zn", 0.1634, 0.4986, 0.9486], ["O", 0.1815, 0.3278, 0.5956], ["O", 0.8549, 0.6775, 0.5951], ["O", 0.4507, 0.468, 0.9629], ["O", 0.9178, 0.9247, 0.702], ["O", 0.6614, 0.5106, 0.649], ["Zn", 0.5693, 0.507, 0.8481], ["O", 0.4139, 0.344, 0.8347], ["O", 0.9959, 0.5262, 0.594], ["O", 0.4671, 0.7532, 0.9166], ["O", 0.1794, 0.1851, 0.6887], ["Ge", 0.0017, 0.492, 0.893], ["O", 0.0089, 0.514, 0.9654], ["O", 0.2769, 0.2161, 0.7891], ["O", 0.4062, 0.2024, 0.8828], ["O", 0.3817, 0.5272, 0.7986], ["Zn", 0.5676, 0.1493, 0.9434], ["O", 0.627, 0.2662, 0.6977], ["Zn", 0.093, 0.4659, 0.7307], ["O", 0.2145, 0.6448, 0.7486], ["O", 0.0079, 0.0073, 0.5957], ["O", 0.6526, 0.8288, 0.8009], ["Zn", 0.6696, 0.0049, 0.611], ["Zn", 0.2624, 0.5704, 0.8253], ["O", 0.7724, 0.7349, 0.7408], ["Zn", 0.1679, 0.0459, 0.7169], ["Zn", 0.1777, 0.0157, 0.6116], ["Zn", 0.8451, 0.8822, 0.6183], ["Ge", 0.7867, 0.611, 0.7624], ["Zn", 0.4063, 0.0777, 0.7593], ["Zn", 0.373, 0.1499, 0.8433], ["Zn", 0.1811, 0.9895, 0.9402], ["Zn", 0.0123, 0.6783, 0.9513], ["Zn", 0.6294, 0.3304, 0.663], ["Zn", 0.3643, 0.8293, 0.6183], ["O", 0.7475, 0.7633, 0.9147], ["O", 0.5235, 0.5166, 0.5939], ["Zn", 0.217, 0.4947, 0.617], ["Zn", 0.0033, 0.0153, 0.6681], ["O", 0.9551, 0.9636, 0.9631], ["O", 0.4086, 0.8772, 0.7068], ["O", 0.5845, 0.1349, 0.7474], ["O", 0.9578, 0.3375, 0.8746], ["Zn", 0.268, 0.3774, 0.7038], ["O", 0.6795, 0.4579, 0.7444], ["Zn", 0.837, 0.6578, 0.6643], ["O", 0.6626, 0.318, 0.9633], ["O", 0.7493, 0.0033, 0.7471], ["Zn", 0.515, 0.6815, 0.6156], ["O", 0.8187, 0.8141, 0.6529], ["Zn", 0.0134, 0.1915, 0.6134], ["Zn", 0.4921, 0.6466, 0.9464], ["O", 0.4477, 0.2478, 0.6416], ["O", 0.3825, 0.5062, 0.6371], ["O", 0.2811, 0.5188, 0.8612], ["O", 0.0109, 0.6347, 0.8775], ["Zn", 0.3384, 0.5952, 0.8946], ["Ge", 0.2991, 0.313, 0.9455], ["Zn", 0.2498, 0.8271, 0.7314], ["O", 0.9401, 0.898, 0.8106], ["Zn", 0.5772, 0.0674, 0.7113], ["O", 0.1549, 0.5494, 0.9128], ["O", 0.1593, 0.8291, 0.5955], ["O", 0.2437, 0.909, 0.7674], ["Zn", 0.5191, 0.3176, 0.722], ["O", 0.6837, 0.8388, 0.5946], ["O", 0.8341, 0.0571, 0.91], ["O", 0.5446, 0.8577, 0.6349]]}, "definitions": "The barrier for holes is the channel's valence edge less the insulator's, and that for electrons is the insulator's conduction edge less the channel's. By our own rule, the glass's valence edge passes over one filled level for every 20 anions, which in oxides usually puts it 0.2 to 0.7 eV under the highest, and with nitrogen can put it further. Its conduction edge passes over up to as many empty levels that are spread over fewer than ten atoms.", "run_times": ["r²SCAN and HSE06 on the channel's crystal (4 atoms): 11 s on 16 vCPUs (Intel Xeon).", "melt, quench and vibrations of the glass with PET-MAD, 6 runs (137 atoms): 3,555 to 3,923 s each on 4 vCPUs (AMD EPYC).", "r²SCAN relaxation of the glass in the DFT code, 6 runs (137 atoms): 162 to 1,329 s each on 16 vCPUs (AMD EPYC, Intel Xeon).", "levels of the glass in the DFT code, once with HSE06 and twice with dielectric-dependent PBE0, 6 runs (137 atoms): 705 to 1,399 s each on 16 vCPUs (AMD EPYC, Intel Xeon).", "melt and quench of the insulator on the channel with PET-MAD, 10 runs (322 atoms): 790 to 1,720 s each on 16 vCPUs (AMD EPYC, Intel Xeon).", "r²SCAN relaxation of the stack in the DFT code, 10 runs (412 atoms): 434 to 1,582 s each on 16 vCPUs (Intel Xeon)."]}